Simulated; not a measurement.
{"formula": "FeSi", "space_group": "P2_13", "property": "relaxed structure and ground state", "method": {"name": "LAK", "program": "VASP 6.6.1", "in_general": "The crystal is relaxed with density functional theory in VASP, a plane-wave PAW code, using LAK, a meta-GGA functional, with spin. DFT starts from a learned potential's guess (PET-MAD or PET-OMat) where that lies near the starting structure, and from the starting structure too where the guess goes far. A few collinear magnetic orders are tried wherever a moment survives, and the relaxation keeps the starting symmetry unless such an order lowers it. All this is at 0 K, for perfectly ordered crystals, without zero-point energy, spin–orbit coupling, a Hubbard U or long-range dispersion forces. VASP gives the energies, forces and stresses, and our own optimiser moves the atoms and the cell, with the stress corrected for the finite cutoff."}, "caution": "Some of these results are doubtful; see the notes after them.", "values": {"volume_Å3_per_atom": 11.45, "density_g_per_cm3": 6.09, "formation_energy_eV_per_atom": 0.003, "band_gap_eV": 0.0, "magnetic_order": "antiferromagnetic", "net_spin_moment_μB_per_formula_unit": 0.0, "largest_atomic_spin_moment_μB": 1.91}, "structure": {"cell": {"a": 4.507}, "sites": [["Fe", "4a", 0.1099, 0.1099, 0.1099], ["Si", "4a", 0.4037, 0.4037, 0.4037]], "relaxed_in": "LAK", "starting_structure": "a calculated one from the Materials Project", "before_relaxation": {"space_group": "P2_13", "cell": {"a": 4.402}, "sites": [["Fe", "4a", 0.1131, 0.1131, 0.1131], ["Si", "4a", 0.4087, 0.4087, 0.4087]]}}, "notes_on_the_results": {"notes": ["Relaxed FeSi: space group P2_13, 8 atoms in the primitive cell, 11.45 Å³ per atom, 6.09 g/cm³", "Neighbours: Fe has 7 Si (1 at 2.29, 3 at 2.38 and 3 at 2.50 Å) and 6 Fe at 2.77 Å. Si has 7 Fe (1 at 2.29, 3 at 2.38 and 3 at 2.50 Å). The shortest Si–Si distance is 2.78 Å.", "Formation energy: 0.003 eV per atom, from ferromagnetic bcc Fe (space group Im-3m) and Si (space group Fd-3m).", "Magnetism: antiferromagnetic, with no net moment. Spins are opposed in 1/3 of the Fe–Fe pairs at 2.77 Å. The moments within atomic spheres, whose radii are about 0.4 of each atom's shortest bond and so grow with it, are Fe ±1.91 and ±1.71; Si ±0.09 and 0.00 μB.", "This is the lowest state found from 15 collinear starts. On the structure relaxed from parallel spins, rougher runs with fewer k-points give the states these energies in meV per Fe, by the share of Fe–Fe pairs that are opposed: this order (1/3 at 2.77 Å, 2/3 at 4.09 Å and 1/3 at 4.35 Å), −2.0; parallel, 0; half at 2.77 Å, half at 4.09 Å and half at 4.35 Å, +11.8; 1/3 at 2.77 Å, 2/3 at 4.09 Å and 2/3 at 4.35 Å, +24. With each relaxed and with the full k-points, this state lies 29 meV per Fe below parallel spins. The list leaves out further states, from +47 up.", "By our own fit to the orders' energies, the couplings compete. So a non-collinear order, which this search leaves out, may be lower.", "This order strains the crystal by up to 1.9% and shifts atoms by up to 0.06 Å, which is averaged out in the structure above.", "Band gap (LAK): none, so it is a metal. The density of states at the Fermi level, averaged over about 0.1 eV, is 0.31 per eV per atom."], "on_the_method": {"caveats": ["By our own fit to the orders' energies, the couplings compete. So a non-collinear order, which this search leaves out, may be lower."]}}, "run_times": {"this_calculation": ["VASP, LAK single point, 10 runs (8 atoms): from 81 s (54 k-points, spin-polarised, light settings) to 7.7 min (500 k-points, spin-polarised) on 4 vCPUs, summing to 37 min.", "VASP, LAK single point, 11 runs (16 atoms, spin-polarised): from 5.4 min (128 k-points, light settings) to 20 min (252 k-points) on 16 vCPUs, summing to 94 min.", "The learned potential PET-OMat, finite-difference Hessian to precondition DFT's relaxation, 7 runs: from 7 s to 16 s (both of those: 16 atoms) on 4 vCPUs, summing to 80 s.", "VASP, LAK relaxation, 5 runs (spin-polarised): from 6.8 min (8 atoms, 250 k-points, 6 steps) to 39 min (16 atoms, 120 k-points, 5 steps) on 16 vCPUs (AMD EPYC), summing to 1.8 h.", "VASP, LAK relaxation (8 atoms, 250 k-points, 7 steps): 8.2 min on 4 vCPUs (AMD EPYC).", "VASP, LAK relaxation (16 atoms, 252 k-points, spin-polarised, 3 steps): 27 min on 32 vCPUs (AMD EPYC).", "VASP, LAK single point with band energies (16 atoms, 252 k-points, bands at 189 k-points, spin-polarised): 28 min on 32 vCPUs (AMD EPYC).", "Together these used 86 vCPU-hours."]}}